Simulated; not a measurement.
{"fragment": "Al(acac)I", "formula": "AlC5H7O2I", "abbreviations": {"acac": "acetylacetonate, C5H7O2"}, "face": "IrAl(110)", "about": "Part of a network of reactions for the thermal atomic layer deposition of IrAl on itself. The slab was cut from the crystal at rev-vdW-DF2's lattice (a = 3.006 Å), and is 6.5 Å thick, with its lowest 50% of atoms held and Al and Ir outermost. In rev-vdW-DF2 it had the lowest surface energy, by only 1 to 3%, of 8 endings of 5 low-index faces that aren't polar, each in its smallest cell, at chemical potentials midway between those of the film's equilibria with its two neighbouring solids. In rev-vdW-DF2's tests of this slab with Cl, CO and an adatom, a finer k-mesh than the energies' moved an energy of adsorption by up to 0.04 eV (2.2%), a wider cell (where the site was the same) by 0.02 eV (1.0%), and more held layers by 0.08 eV (4.1%), where the percentages are of those energies' mean size.", "method": "Plane-wave PAW DFT. rev-vdW-DF2 made the structures and vibrations, from starts that learned potentials proposed, and r²SCAN+rVV10, optB88-vdW and RPBE are single points on those structures. optB88-vdW is close kin to rev-vdW-DF2, so their agreement shows little, and RPBE has no dispersion, so it binds large fragments too weakly. A star marks what is adsorbed. Each fragment is alone in its cell on a clean face, where a film that grows is crowded and rough. Energies are electronic, with no zero-point energy unless they say so. The slab is Al32Ir32, with its lowest 32 atoms held, in a cell of 1.02 nm² by 25 Å, with a dipole correction. Its k-mesh is 2×2 shifted for structures and 3×3 for energies, which are extrapolated from a Gaussian smearing of 0.2 eV. Each energy had a search for lower electronic states. rev-vdW-DF2's also tested for a magnet, and the other methods have spin only where it found one. Free molecules and solids were relaxed in rev-vdW-DF2 too, in cells and meshes of their own, and each method has one cutoff for them and the slab. Atoms count as bonded within 1.22 times the sum of their covalent radii plus 0.1 Å, and hollows of different stacking aren't told apart. Wavenumbers are with the slab held still, so by the reduced mass the stretch of a bond to one of its atoms is too low, by up to about half where that atom is much the lighter.", "search": "The learned potential PET-MAD relaxed 112 starts, which were made by docking it at random sites. It then tried 96 changes to the lowest. Another learned potential relaxed 144 more starts. DFT relaxed 5 of the proposed structures.", "known_errors": ["Against 9 binding energies of H, O and small molecules on Ru, Rh and Ir, derived from measurements, the mean absolute error was 0.33 eV (29% of the mean size) in rev-vdW-DF2, 0.49 (43%) in r²SCAN+rVV10, 0.33 (29%) in optB88-vdW and 0.29 (25%) in RPBE. In rev-vdW-DF2, all of them were too strong. RPBE's error is mostly that of NH₃ and two alkanes, which it binds too weakly or not at all. In rev-vdW-DF2, 7 differences between them of over 0.2 eV (0.61 on average) were 25% off, and 100% had the right sign. So rev-vdW-DF2 missed our pass mark (0.2 eV and 25%, with differences under 50% off and 85% right in sign). Trends between faces are barely tested. No measured case had a halogen, a precursor or a large ligand, or was on Mo or a compound.", "In all 26 whole reactions that were checked against tabulated enthalpies (of metal halides, carbonyls and RuO₄), all four methods put the way from the gaseous precursor to the film too far uphill, by a mean 1.6 to 1.9 eV a molecule (47% to 57% of the mean size). Their spread doesn't show this error, and how it's shared among the steps is unknown.", "A random 75 early fragments were searched again, about three times as hard and from another seed. In rev-vdW-DF2 that found a state over 0.1 eV lower (3% of a mean formation energy) in 6 of them, by at most 0.8 eV. The larger ones among them had had about 50 to 65 starts on PET-MAD, where later ones have 112."], "first_starts_that_became_something_else_on_PET-MAD": {"Al(acac)* + I*": 16, "Al(CH3C(O)CC(CH3)O)I* + H*": 3, "AlH(CH3C(O)CC(CH3)O)I*": 1, "Al(cyclo[C(CH3)(O)C(CH3)(O)CH])I*": 1}, "formation_energy_eV": {"reaction": "Al(solid) + 5 CH4(g) + 2 H2O(g) + HI(g) → Al(acac)I* + 9 H2(g)", "rev-vdW-DF2": 0.07, "r²SCAN+rVV10": 0.29, "optB88-vdW": -0.24, "RPBE": 3.04, "range": "3.28 eV, 360% of their mean size (0.53 eV without RPBE)", "signs": "differ"}, "in_rev-vdW-DF2": {"bonded": "Al to 1 Al and 1 Ir; C to 1 Al; C to 1 Ir; O to 1 Al; I to 1 Ir", "bonds_to_the_slab_Å": {"Al1–Ir(s)": [2.41], "Al1–Al(s)": [2.78], "C8–Al(s)": [2.36], "C10–Ir(s)": [2.19], "O15–Al(s)": [1.89], "I16–Ir(s)": [2.83]}, "own_bonds_Å": {"C2–C6": 1.49, "Al1–O7": 1.78, "C6–O7": 1.33, "C6–C8": 1.39, "C8–C10": 1.52, "C10–C11": 1.53, "Al1–O15": 1.84, "C10–O15": 1.48, "Al1–I16": 2.66}, "bader_charge_e": -0.2, "bader_charges_e": {"Al1": 2.26, "C2": 0.02, "C6": 0.63, "O7": -1.32, "C8": -0.32, "C10": 0.27, "C11": 0.04, "O15": -1.4, "I16": -0.48}, "work_function_eV": {"clean": 5.22, "with_it": 4.61}, "d_band_centre_of_the_bonded_atoms_when_clean_eV": -1.69, "largest_move_of_a_slab_atom_Å": 0.12, "poses_and_their_eV_above_it_on_the_structures_mesh": [["Al to 1 Al and 1 Ir; C to 1 Al; C to 1 Ir; O to 1 Al; I to 1 Ir", 0.0], ["Al to 2 Al and 1 Ir; C to 1 Ir (×3); O to 1 Al (×2)", 0.03], ["Al to 1 Ir; I to 1 Ir", 0.03]], "structure_Å": "Al1 0.00 0.00 2.03; C2 -1.27 -3.34 3.59; H3 -0.95 -4.38 3.48; H4 -2.21 -3.20 3.03; H5 -1.49 -3.12 4.65; C6 -0.25 -2.37 3.08; O7 -0.54 -1.10 3.32; C8 0.82 -2.80 2.30; H9 0.99 -3.88 2.31; C10 2.04 -2.02 1.87; C11 3.17 -2.21 2.88; H12 4.05 -1.60 2.60; H13 2.81 -1.87 3.88; H14 3.46 -3.26 2.95; O15 1.74 -0.57 1.85; I16 0.65 2.50 2.66; Al(s) 1.90 -0.15 0.01; Ir(s) -0.84 -0.15 -0.22; Al(s) 0.01 -2.62 0.09; Ir(s) 2.70 -2.63 -0.14; Ir(s) 0.95 2.31 -0.15"}, "run_times": ["a search for a fragment's poses with the learned potential PET-MAD (80 atoms): 614 s on 16 vCPUs (AMD EPYC).", "relaxations with a learned potential, and not DFT (80 atoms): 32 s on one shared H100.", "rev-vdW-DF2 relaxation of a slab, 6 runs (64 to 80 atoms): 18 to 410 s each on 16 vCPUs (AMD EPYC, Intel Xeon).", "rev-vdW-DF2 single point on a slab, with a search for lower electronic states, 4 runs (64 to 80 atoms): 13 to 211 s each on 16 vCPUs (AMD EPYC).", "r²SCAN+rVV10 single point on a slab, with a search for lower electronic states, 2 runs (64 to 80 atoms): 79 to 259 s each on 16 vCPUs (AMD EPYC).", "optB88-vdW single point on a slab, with a search for lower electronic states, 2 runs (64 to 80 atoms): 30 to 41 s each on 16 vCPUs (AMD EPYC).", "RPBE single point on a slab, with a search for lower electronic states, 2 runs (64 to 80 atoms): 19 to 43 s each on 16 vCPUs (AMD EPYC).", "rev-vdW-DF2 force constants of an adsorbate by finite differences in the DFT code, 3 runs (80 atoms): 263 to 478 s each on 16 vCPUs (AMD EPYC)."]}